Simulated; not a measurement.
{"formula": "CsRuOsO6", "space_group": "Imma", "property": "orbital make-up of the electronic states", "method": {"name": "r²SCAN, with Löwdin's projections of the states", "program": "our DFT code", "known_error": "In our tests on 61 crystals, our DFT code and VASP agreed within 0.05 eV on a centre and 1 point on a share nine times in ten, but another choice of orbitals often changes a share by 10 to 60% of itself, and typically moves a centre by 0.1 eV, or by 0.3 for an early metal's d and 0.7 for a metal's p."}, "notes": ["Our DFT code projects the states on free atoms' orbitals, made orthogonal by Löwdin's method, and our own script averages over energy, so counts and shares are approximate.", "A shell's centre is the mean energy of the middle 80% of its filled states, over all its element's atoms, and its marks are the means around their 10% and 90% points. Its count includes its share of the bonds, so a formally empty shell has one too.", "What a shell has below the lowest energy that is counted, as in the 2s bands of N, O and F, is left out, so its count can be short.", "Energies are from the Fermi level, and states are counted down to −12 eV, or −17 for Cs 5p. A shell may have gaps between its marks, so its centre is a mean and needn't be a level. Weight in a distant band can pull a mark far out, and the centre too.", "Densities of states are of both spins, and are converged to about 5%, except beside narrow peaks and in dips. Those at the Fermi level are averaged over about 0.1 eV, so beside a steep edge they take in its tail.", "The empty d shell of Cs isn't projected on, though those of Ca, Sr and Ba are. So the other atoms' figures take in part of that weight, and can read up to about a fifth higher than they would beside one of those three.", "The rest of the states lies in shells that aren't named, such as most elements' outer s, or in no orbital, as between the atoms. Most metals' empty p shells aren't projected on, so their neighbours' counts and shares take in part of that weight.", "These states are calculated without spin–orbit coupling, which would split Cs 5p and Os 5d.", "The remaining notes are on the crystal's structure and ground state.", "Without a U, r²SCAN can turn an insulating oxide or halide with moments into a metal.", "The magnetic orders were compared without spin–orbit coupling, which is strong on Ru and Os, and can change which is lowest.", "r²SCAN can give a metal moments that are too large, or that the real one lacks, and can choose the wrong order."], "caution": "The crystal's structure or ground state is in some doubt; see the notes after the results.", "structure": {"cell": {"a": 7.132, "b": 7.218, "c": 10.149}, "sites": [["Cs", "4e", 0, 0.25, 0.6246], ["Ru", "4c", 0.25, 0.25, 0.25], ["Os", "4a", 0, 0, 0], ["O", "4e", 0, 0.25, 0.3131], ["O", "4e", 0, 0.25, 0.937], ["O", "16j", 0.1871, 0.0561, 0.123]], "relaxed_in": "r²SCAN", "starting_structure": "a calculated one from the Alexandria database"}, "values": {"filled_shells": {"Cs 5p": {"electrons_per_atom": 6.0, "centre_eV": -7.49, "lower_mark_eV": -8.0, "upper_mark_eV": -6.3}, "Ru 4d": {"electrons_per_atom": 5.7, "centre_eV": -4.38, "lower_mark_eV": -7.8, "upper_mark_eV": -0.7}, "Os 5d": {"electrons_per_atom": 5.0, "centre_eV": -5.65, "lower_mark_eV": -8.3, "upper_mark_eV": -0.6}, "O 2p": {"electrons_per_atom": 4.8, "centre_eV": -4.14, "lower_mark_eV": -7.6, "upper_mark_eV": -1.6}}, "states_at_the_fermi_level_per_eV_per_atom": 0.22, "mean_states_per_eV_per_atom_in_ranges_from_the_fermi_level": {"−1.5 to 0 eV": 0.37, "−0.3 to 0 eV": 0.32, "0 to 0.3 eV": 0.28, "0 to 1.5 eV": 0.48}, "shares_at_the_fermi_level_percent": {"O 2p": 47, "Os 5d": 32, "Ru 4d": 17, "the rest": 3}, "states_at_the_fermi_level_per_eV_per_atom_of_its_element": {"Ru 4d": 0.33, "Os 5d": 0.64, "O 2p": 0.16}}, "ground_state": {"method": "r²SCAN", "program": "our DFT code", "energy_above_hull_meV_per_atom": 1, "magnetic_order": "antiferromagnetic"}, "notes_on_the_results": {"notes": ["Within 1.5 eV of the Fermi level the density of states, per eV and atom and averaged over about 0.1 eV, is highest (0.70) at +1.45 eV. Unaveraged, it is under 0.002, as in a gap or a very light band, from about −1.77 to −1.42 eV.", "The remaining notes are on the crystal's structure and ground state.", "In its magnetic order, a distortion shifts atoms by up to 0.07 Å, which is averaged out in the structure that is given."]}, "run_times": {"this_property": ["Our DFT code, r²SCAN single point with density of states (36 atoms, 100 k-points, 567-point k-mesh for the density of states, spin-polarised): 13 min on 16 vCPUs (Intel Xeon)."]}}